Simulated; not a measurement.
{"formula": "AgCuIn2S4", "space_group": "I-42m", "property": "second-order optical susceptibility", "method": {"name": "r²SCAN perturbation theory to third order, for the electrons at low frequency with the ions held", "program": "The DFT code, with our own scripts for the figures over directions", "known_error": "The error of these figures isn't known, since our tests against measurement counted no such run."}, "notes": ["The response has local fields but no excitons, and keeps r²SCAN's own gap, which is about 0.3 eV on its k-mesh, though a mesh can miss the band edges.", "Copper's filled 3d levels lie too high in r²SCAN, which often makes the gap far too narrow, so the electrons' response may be several times too large.", "A direction in square brackets is a lattice vector's.", "The remaining notes are on the crystal's structure and ground state.", "r²SCAN puts Cu's and Ag's filled d levels too high, so such a compound's gap is typically 0.6 to 1.1 eV too narrow, and can close."], "caution": "Some of these results are doubtful; see the notes after them.", "structure": {"cell": {"a": 5.681, "c": 11.296}, "sites": [["Ag", "2a", 0, 0, 0], ["Cu", "2b", 0, 0, 0.5], ["In", "4d", 0, 0.5, 0.25], ["S", "8i", 0.2316, 0.2316, 0.3803]], "relaxed_in": "r²SCAN", "starting_structure": "a calculated one from the Alexandria database"}, "values": {"powder_d_pm_per_V": null, "largest_d_with_pump_and_harmonic_polarised_alike_pm_per_V": null}, "ground_state": {"method": "r²SCAN", "program": "dft", "energy_above_hull_meV_per_atom": 6, "magnetic_order": "none"}, "notes_on_the_results": {"notes": ["This run failed a check, so its figures are only in these notes, as calculated, and aren't given as values. In r²SCAN the least direct gap is only 0.31 eV, under our limit of 0.7 eV, below which a response of third order depends strongly on the gap, and may not be converged.", "d = χ⁽²⁾/2 in pm/V, with x, y and z along a, b and c: d₁₄ = +26.6, and symmetry gives the rest.", "Kurtz and Perry's root mean square over orientations, as for a powder, is 22.5 pm/V. With the pump and its harmonic polarised alike, d reaches 30.8 pm/V, along [221].", "The electrons' refractive index at low frequency is 2.901 for light polarised across c and 2.902 along it. Miller's ratio, the powder's d over the cube of the mean susceptibility of 7.42, is 0.055 pm/V. The run bounds its own numerical error at 0.11 pm/V in an entry of d."]}, "run_times": {"this_property": ["r²SCAN DFPT Raman tensors and χ⁽²⁾ with their ground state (8 atoms, 4×4×4 k-mesh, 8×8×8 k-mesh for the density and further k-points of its own for the field's response): 3.5 min on 16 vCPUs (AMD EPYC)."]}}